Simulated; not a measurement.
{"formula": "FeGeP6", "space_group": "C2/m", "property": "band gap", "method": {"name": "HSE06, without phonons or spin–orbit coupling", "program": "dft", "known_error": "In our tests HSE06 closed several narrow gaps, of up to 0.3 eV, and an optical one of 0.75 eV. A zero can also be false where the real crystal has a lower symmetry."}, "notes": ["The remaining notes are on the crystal's structure and ground state.", "r²SCAN puts the magnetic metals Cr, Fe and Co too low in energy beside many of their compounds, so one that has been made can seem unstable, most of all where that element is among its competing phases."], "structure": {"cell": {"a": 11.237, "b": 8.006, "c": 7.991, "beta": 134.41}, "sites": [["Fe", "4e", 0.25, 0.25, 0], ["Ge", "4f", 0.25, 0.25, 0.5], ["P", "4i", 0.1307, 0, 0.2591], ["P", "4i", 0.1571, 0, 0.0122], ["P", "8j", 0.0215, 0.3622, 0.8794], ["P", "8j", 0.1354, 0.1441, 0.6562]], "relaxed_in": "r²SCAN", "starting_structure": "a calculated one from the Alexandria database"}, "values": {"band_gap_eV": 0.0}, "ground_state": {"method": "r²SCAN", "program": "dft", "energy_above_hull_meV_per_atom": 100, "band_gap_eV": 0.0, "magnetic_order": "none"}, "notes_on_the_results": {"notes": ["The valence and conduction bands overlap, by at least 0.13 eV."]}, "run_times": {"this_property": ["HSE06 single point with band energies (16 atoms, 4×4×4 k-mesh, bands at 9 k-points): 32 s on 16 vCPUs (AMD EPYC)."]}}